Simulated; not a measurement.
{"film": "amorphous In–Ga oxide (In:Ga = 1:2)", "defect": "a proton", "series": "Protons in whole cells of amorphous In–Ga–Zn oxides, from film to film", "method": "Plane-wave PAW DFT in our DFT code, at the one k-point (¼, ¼, ¼) and at the film's own fixed lattice. r²SCAN found the structures, with the middle of a smooth cutoff at 330 eV in the searches and then at 540 eV. HSE06, DD-PBE0 and HISS are single points at those structures, at 510 eV. DD-PBE0 has 1/ε∞ = 0.284 of exact exchange, by the film's calculated ε∞, and HISS is a double range-separated hybrid. An even number of electrons was relaxed without spin, and then tested for a lower magnetic state in r²SCAN, but not in the hybrids. \"HSE06, relaxed\" has each structure converged again in HSE06. The search alone was at the k-point (½, ½, ½). A site is named by the metals about its O in the perfect film. The proton was relaxed from three starts on every O, and from more on the lower ones, with no anneal of the film. The hydride was relaxed in holes throughout the cell, and again about the lowest. A minimum or a hop wasn't kept if its atoms that move over 0.5 Å are 20 or more, and form a chain across the cell, and so join their own images. A glass can relax for good when it's disturbed. So at low or limiting minima the defect was undone and the film relaxed, and any gain of over 0.05 eV was added back there, and at each minimum that is nearer to that film than to the first. That test can miss a gain, so a low site may still owe some of its depth to one. It can also find a gain that a form hadn't taken, which puts that form too high. At −1, H was also searched throughout the cell as a hydroxyl beside two electrons that metals trap, mostly by drawing two metals together as the O between them made way. That search was at (¼, ¼, ¼), and passed over any form whose undoing left the glass itself lower. Each such form has its own correction for images. It had no hops, so how fast it arises is unknown. The table's energies are r²SCAN single points at 540 eV on the search's structures. An O's lowest minimum may also be one that the search for hops came upon, and the low sites were searched hardest. The cell's lowest were relaxed again at 540 eV. A linear fit of ours, of the hybrids' energies to interatomic distances, then picked any further minima of charge +1 that a hybrid might put under the lowest, and up to three of those were converged too. One was passed over if it lay in another relaxed film, or if its own or a neighbour's undoing showed a gain in r²SCAN, or by that fit one of over half its depth in a hybrid. No value is the fit's. A formation energy has the Fermi level at the same method's conduction edge, with the atoms at rest, counts O from ½O₂ and H from ½H₂, and has Kumagai and Oba's correction for a charge's images, as the mean over the cell's converged structures at that charge. The level is the Fermi level at which the lowest forms that were found at the two charges tie, wherever they lie in the cell. It's counted from that edge, so one in the gap is negative. Lengths, charges and harmonic wavenumbers are r²SCAN's. In, Ga and Zn count as bonded to O within 2.65, 2.35 and 2.5 Å, and to H within 2.45, 2.2 and 2.25. A bond to O is broken or made if it passes that by 0.15 Å on both sides.", "film's_making": "The film is modelled by 8 cubic, periodic and stoichiometric cells of 180 atoms, with no surface and no hydrogen of their own. A learned potential cooled each from a melt, at 10 K/ps from 1,900 to 700 K, at no pressure. r²SCAN relaxed the cells to zero pressure, though a cube keeps a shear stress of about 1 GPa, and aged them: it put a vacancy (neutral, and +2) or a proton at each O, or a hydride beside each metal atom, relaxed, undid that and relaxed again, and kept any form that was over 0.04 eV lower with no O–O or metal–metal bond. A wider search can still find lower ones. A sputtered or ALD film isn't made so, and its structure may differ.", "known_errors": "In six cells of different compositions, r²SCAN's search for the proton went on with more starts at every O and about 70% more hops, which lowered the lowest site in one, by 0.06 eV. An anneal by a learned potential, of 32 ps at up to 900 K, then led to a deeper site in two, by 0.12 and 0.18 eV (9 and 15% of the long-range barrier), or in all six, by up to 0.5, if changes that span the cell count. None of those cells was of lowered density. Some of a site's depth in a hybrid may be a gain of the film's that r²SCAN lacks. The remaining tests were of defects at single sites in such films. Forms in five compositions were relaxed again in cells eight times as large, in r²SCAN at the lower cutoff and with no new search. Some bare vacancies then gave their electrons to the band, and fell by 0.4 to 1.5 eV (30% of r²SCAN's gap or more), so the small cell can hold forms that a film wouldn't. They were all three neutral ones whose filled level lay within 0.3 eV of the conduction edge, three of 13 from there to 0.7, and seven of nine at +1 within 0.6, but none of 13 deeper forms. With electrons kept at the defect, 39 levels moved by 0.05 eV (root mean square; 4% of that gap), and 81 formation energies by 0.06, but 20 others, in which more than five atoms move over 0.5 Å, by 0.18 (15%). At the same structures, 16 r²SCAN levels differed in VASP by 0.04 eV, and 40 formation energies by 0.07 (root mean squares; 3 and 5% of the gap). From each method's conduction edge, 29 levels lay on average 0.57 eV higher in r²SCAN than in the RPA with G₀W₀'s edge, and 0.40 higher in HSE06 (19 and 14% of G₀W₀'s gap). DD-PBE0's and HISS's differed from the RPA's by 2 and 5% of it (root mean squares), though their gaps are 17% wider. Those tests were made before the hydroxyl was searched at −1. With about twice the starts its energy stayed within 0.05 eV at 17 of 24 sites, fell at six, by up to 0.3 eV (about 25% of r²SCAN's gap), and rose at one, by 0.4. A site then also starts from the whole cell's other minima, which lowered about one in eight, by a median of 0.3 eV and up to 1.2. Others may be missed by as much. In cells eight times as large, 20 forms with two electrons trapped beside one H were relaxed again too. Five of the nine whose filled level lay over r²SCAN's conduction edge or within 0.3 eV of it gave them to the band, but none of 11 deeper ones. With their electrons kept, their levels moved by 0.05 eV (root mean square; 3% of r²SCAN's gap). With the hydroxyl, 13 r²SCAN levels differed in VASP by 0.02 eV (2% of the gap), and 11 lay on average 0.57 eV over the RPA's, HSE06's 0.36 over, DD-PBE0's 0.04 under and HISS's 0.06 over (19, 12, 1 and 2% of G₀W₀'s gap). The correction for images puts its whole charge at the H, which by a model of two point charges lowers its level by about 0.02 eV.", "lab_check": "We found no measured thermodynamic level or formation energy of this defect in an amorphous film, so those and their trends with composition are unchecked. r²SCAN and HSE06 make H a shallow donor in crystalline ZnO, In₂O₃ and β-Ga₂O₃, as H or muonium is observed to be, while DD-PBE0 and HISS put its (+1/−1) level 0.3 eV under β-Ga₂O₃'s conduction edge. In dense amorphous InGaZnO₄ each method makes the lowest H⁺ stabler than the lowest H⁻ up to the conduction edge, in all eight cells, and in HSE06 no neutral atom was stable at any of 58 sites, as measured carriers and muons imply. A hydroxyl beside two trapped electrons, which was searched after that check, is stabler than the cell's lowest H⁺ at the edge in one of them in DD-PBE0 and HISS, and in none in r²SCAN or HSE06. With no bar set, H⁻'s filled level there (at the 50 or so sites where it stood out from the valence band) was on average 27% shallower in HSE06 than a measured state that grows with H but may be OH's, and 3 to 6% deeper in HISS and DD-PBE0. Five of hydrogen's harmonic wavenumbers in crystalline ZnO and In₂O₃ were 5.3% from measured ones in r²SCAN (root mean square, with the stretches' anharmonicity taken out), which just misses our bar of 5%. HSE06's gap of amorphous InGaZnO₄ is 21% under measured ones, and DD-PBE0's and HISS's are 8 to 9% over.", "cell": {"name": "cell 1", "atoms": "In24 Ga48 O108", "side_Å": 13.02, "film's_density_g/cm³": 5.82, "defects_per_cm³": "5e+20"}, "table_in_r²SCAN": {"columns": "the O and its metals; and at its lowest minimum, H's distances to that O and to the next in Å, the furthest move of an atom of the film in Å, and the energy. Energies are in eV, over the table's lowest.", "rows": ["72 Ga3 0.990 1.88 0.3 1.00", "73 Ga3 0.993 1.83 1.0 0.85", "74 Ga3 0.992 1.83 0.7 0.77", "75 InGa2 0.975 2.00 0.2 1.04", "76 InGa3 1.002 1.57 0.2 0.96", "77 InGa2 0.984 1.97 0.9 0.47", "78 Ga3 0.973 1.97 1.0 0.16", "79 InGa2 0.983 1.59 1.2 0.04", "80 In3Ga 0.981 2.00 1.6 1.10", "81 In2Ga 0.994 1.81 0.4 0.80", "82 Ga3 0.982 2.07 0.3 0.77", "83 In2Ga 1.001 1.71 0.7 0.80", "84 In2Ga2 0.979 1.84 1.0 0.39", "85 In2Ga 1.025 1.53 0.4 0.59", "86 In2Ga2 1.017 1.54 0.6 1.58", "87 InGa3 0.986 1.71 0.8 0.90", "88 In2Ga 0.982 1.80 0.6 0.64", "89 In2Ga2 0.979 1.85 0.8 0.26", "90 In2Ga2 0.975 1.96 0.7 1.15", "91 In2Ga2 0.976 1.83 0.5 1.68", "92 InGa2 0.980 1.90 0.3 1.25", "93 InGa2 0.976 2.21 0.3 1.01", "94 In2Ga 1.024 1.61 0.6 0.63", "95 In2Ga 0.977 1.87 1.1 0.00", "96 InGa3 0.979 1.94 0.4 1.90", "97 InGa2 0.977 2.03 0.8 0.76", "98 In2Ga2 0.994 1.74 0.7 0.94", "99 InGa2 0.975 2.31 0.2 1.16", "100 In2Ga 0.977 2.06 1.2 0.36", "101 Ga3 0.969 2.31 0.4 1.65", "102 InGa2 0.975 2.06 0.5 0.79", "103 In2Ga2 0.987 1.81 0.3 0.40", "104 In2Ga2 0.981 2.06 0.5 1.60", "105 InGa2 1.001 1.68 0.7 0.78", "106 In2Ga2 1.015 1.65 0.8 1.60", "107 In2Ga2 0.975 1.82 1.0 0.53", "108 InGa2 1.006 1.71 0.3 1.67", "110 In2Ga 0.974 2.29 0.4 1.08", "111 InGa3 1.036 1.45 0.7 1.22", "112 InGa2 0.971 2.25 0.2 1.27", "113 In2Ga2 0.971 1.85 1.2 0.19", "114 InGa2 0.987 1.86 0.4 0.64", "115 In2Ga 0.977 1.94 0.3 1.21", "116 In2Ga2 0.969 2.16 0.5 1.21", "117 InGa3 0.978 1.90 0.6 1.22", "118 In2Ga 0.976 2.13 0.3 1.74", "119 Ga3 0.970 2.49 0.7 0.89", "120 InGa2 0.989 1.59 0.6 0.57", "121 In2Ga2 0.996 1.72 0.4 1.05", "122 In2Ga 0.980 2.04 0.3 0.48", "123 InGa2 0.986 1.85 0.3 1.58", "124 InGa2 0.988 1.86 0.4 1.05", "125 In2Ga 0.989 1.63 0.7 0.48", "126 In2Ga 0.967 2.02 1.4 0.29", "127 Ga3 1.061 1.39 1.0 1.27", "128 Ga3 0.976 2.10 0.6 1.02", "129 InGa3 1.010 1.56 0.6 0.97", "130 InGa2 0.967 2.52 0.9 0.42", "131 Ga3 0.995 1.62 0.8 1.00", "132 InGa2 0.983 2.23 0.5 1.70", "133 InGa2 0.986 1.86 1.0 0.60", "134 InGa2 0.975 1.95 0.3 0.99", "135 InGa3 0.981 1.94 0.5 1.58", "136 In2Ga 1.018 1.59 0.2 0.13", "137 Ga3 0.974 2.49 0.3 1.15", "138 InGa2 0.991 1.82 0.3 1.65", "139 Ga3 0.981 1.90 0.3 0.47", "140 In2Ga2 0.981 1.87 0.8 0.93", "141 InGa2 0.996 1.58 0.9 0.36", "142 In2Ga 0.974 1.82 1.0 0.11", "143 In2Ga2 1.031 1.50 1.1 0.79", "144 Ga3 0.983 2.33 0.4 1.52", "145 Ga3 1.015 1.59 1.0 0.45", "146 In3Ga 0.975 2.21 0.5 1.15", "147 Ga3 0.986 2.29 0.3 1.43", "148 InGa2 0.998 1.63 1.2 1.23", "149 InGa2 1.008 1.61 0.7 0.07", "150 In3Ga 0.992 1.94 0.7 0.96", "151 InGa2 0.973 1.84 0.5 0.95", "152 InGa2 1.044 1.60 0.8 0.94", "153 In3Ga 0.971 2.42 0.7 0.72", "154 InGa2 1.005 1.68 0.6 1.30", "155 InGa2 1.001 1.70 0.7 1.05", "156 Ga3 0.987 1.95 0.2 1.07", "157 InGa3 0.978 2.41 0.4 1.33", "158 InGa2 0.987 2.01 0.3 1.36", "159 In2Ga2 0.991 1.85 0.5 1.67", "160 Ga3 0.981 1.93 0.4 1.29", "161 In2Ga2 0.976 2.20 0.7 1.06", "162 Ga4 0.977 2.10 0.3 1.05", "164 InGa2 0.972 2.22 0.3 1.18", "165 InGa2 0.985 1.92 0.8 0.96", "166 In2Ga 0.973 2.23 0.2 1.35", "167 In2Ga 0.974 2.29 0.3 1.54", "168 InGa3 0.980 1.96 0.8 0.67", "169 Ga3 0.994 1.78 0.4 0.48", "170 InGa2 0.976 2.29 0.7 1.15", "171 Ga3 0.985 1.82 0.7 1.15", "172 In2Ga2 0.975 2.09 1.0 0.84", "173 In2Ga 1.031 1.54 0.7 0.60", "174 InGa2 0.980 1.91 0.2 1.06", "175 Ga3 0.985 1.71 1.4 0.77", "176 InGa2 1.013 1.56 0.5 0.90", "177 In2Ga 1.011 1.76 0.2 0.99", "178 InGa2 0.988 1.75 0.7 0.88", "179 InGa2 1.013 1.62 0.7 0.61"], "mean_eV": 0.94, "standard_deviation_eV": 0.43, "mean_by_metals_eV": {"In2Ga": "0.73 at 19 sites", "InGa2": "0.95 at 35 sites", "Ga3": "0.96 at 20 sites", "In3Ga": "0.98 at 4 sites", "In2Ga2": "0.99 at 18 sites", "InGa3": "1.20 at 9 sites"}}, "O_on_which_no_minimum_was_kept": {"Ga3": 1, "InGa2": 1}, "cell's_gap_eV": {"r²SCAN": 1.71, "HSE06": 2.76, "DD-PBE0": 3.79, "HISS": 3.72, "HSE06, relaxed": 2.85}, "lowest_at_charge_+1": [{"site": "O 95 (In2Ga)", "its_metals_in_the_perfect_film_(and_how_many_O_each_has)": "Ga at 2.01 Å (5 O), In at 2.05 Å (6 O), In at 2.11 Å (5 O)", "hydrogen_is": "a hydroxyl", "hydrogen": [{"nearest_O_Å": 0.977, "next_O_Å": 1.87, "between_those_O_Å": 2.81, "nearest_O's_metals": "In at 2.07 Å (6 O), In at 2.17 Å (5 O)", "Bader_charge_e": 0.6}], "H's_wavenumbers_cm⁻¹": [3481, 1113, 700], "film's_change": {"furthest_move": "O by 1.08 Å", "move_over_0.5_Å": "2 O", "bonds_broken": "1 Ga–O"}, "atoms_within_3.5_Å_xyz": "H 0.00 0.00 0.00; O 0.59 0.65 -0.42; O -1.21 -0.76 1.21; Ga 0.06 -0.11 2.53; In 2.01 -0.30 -1.60; In 0.30 2.62 0.44; O -0.79 1.62 1.99; In -2.58 0.92 0.92; O 1.90 0.14 2.24; O -1.70 2.44 -0.42; O 0.27 -1.56 -2.57; O 1.94 -2.41 -0.59; Ga -1.62 -2.54 1.29; Ga 0.27 -3.05 -1.44; Ga -1.89 1.94 -2.16; O -0.34 -3.45 0.34", "formation_energy_eV": {"r²SCAN": -1.04, "HSE06": -0.85, "DD-PBE0": -0.43, "HISS": -0.54, "HSE06, relaxed": -0.82}}, {"site": "O 79 (InGa2)", "its_metals_in_the_perfect_film_(and_how_many_O_each_has)": "Ga at 1.85 Å (5 O), Ga at 1.93 Å (5 O), In at 2.18 Å (5 O)", "hydrogen_is": "a hydroxyl", "hydrogen": [{"nearest_O_Å": 0.983, "next_O_Å": 1.59, "between_those_O_Å": 2.56, "nearest_O's_metals": "Ga at 1.87 Å (5 O), In at 2.18 Å (6 O)", "Bader_charge_e": 0.63}], "H's_wavenumbers_cm⁻¹": [3274, 1190, 735], "film's_change": {"furthest_move": "Ga by 1.19 Å", "move_over_0.5_Å": "2 Ga and 3 O", "bonds_broken": "3 Ga–O", "bonds_made": "2 Ga–O"}, "atoms_within_3.5_Å_xyz": "H 0.00 0.00 0.00; O 0.79 -0.39 0.45; O -1.29 0.83 -0.42; Ga 1.86 -1.56 -0.55; Ga -2.06 -0.38 -1.61; In 0.72 0.17 2.55; Ga -2.13 0.99 1.27; In -0.51 2.66 -1.12; O 0.49 -2.47 -1.56; O -2.47 -0.85 1.64; O -2.19 -2.03 -0.83; O -1.11 1.28 2.79; O 1.31 2.15 2.15; O -0.14 -1.77 2.84; O 1.47 3.08 -0.58; O 3.46 -0.51 -0.05", "formation_energy_eV": {"r²SCAN": -1.0, "HSE06": -0.88, "DD-PBE0": -0.5, "HISS": -0.7, "HSE06, relaxed": -0.85}, "notes": ["This site came from another search of the cell, and was added once this one had ended. No hop from it or form at −1 about it was tried here, so the long-range barrier and D hold only once it's in equilibrium with the other sites. The lowest way out of it that a search at a single site found was 1.65 eV high in r²SCAN."]}], "lowest_H⁻_at_charge_−1,_from_167_starts": [{"hydrogen_is": "H on metal", "hydrogen": [{"nearest_O_Å": 2.58, "its_metals": "In at 1.87 Å (5 O), Ga at 1.90 Å (4 O)", "Bader_charge_e": -0.45}], "H's_wavenumbers_cm⁻¹": [1397, 747, 678], "film's_change": {"furthest_move": "Ga by 0.36 Å"}, "atoms_within_3.5_Å_xyz": "H 0.00 0.00 0.00; In -0.65 1.39 -1.07; Ga 0.97 -1.29 1.00; O 2.48 -0.70 0.01; O -0.13 -2.64 0.38; O 0.57 -0.40 2.60; O -1.28 2.26 1.07; O 1.47 1.76 -1.72; O -2.74 0.84 -0.76; O -0.40 -1.94 -2.32; Ga 2.69 0.17 -1.69; Ga -2.84 1.31 0.98; O -0.65 0.91 -3.09; O -2.68 -0.15 2.13", "formation_energy_eV": {"r²SCAN": 0.63, "HSE06": 0.48, "DD-PBE0": 0.04, "HISS": 0.08, "HSE06, relaxed": 0.44}}, {"hydrogen_is": "H on metal", "hydrogen": [{"nearest_O_Å": 2.586, "its_metals": "In at 1.88 Å (5 O), Ga at 1.91 Å (4 O)", "Bader_charge_e": -0.45}], "H's_wavenumbers_cm⁻¹": [1355, 751, 684], "film's_change": {"furthest_move": "O by 0.76 Å", "move_over_0.5_Å": "1 O", "bonds_broken": "1 Ga–O", "bonds_made": "1 In–O"}, "atoms_within_3.5_Å_xyz": "H 0.00 0.00 0.00; In -0.65 1.40 -1.07; Ga 0.98 -1.32 0.99; O 2.50 -0.66 0.04; O -0.14 -2.65 0.37; O 0.58 -0.44 2.60; O -1.31 2.26 1.05; O 1.46 1.77 -1.72; O -2.74 0.83 -0.80; O -0.41 -1.92 -2.30; Ga 2.68 0.19 -1.69; Ga -2.82 1.24 0.95; O -0.68 0.92 -3.09; O -2.64 -0.24 2.05", "formation_energy_eV": {"r²SCAN": 0.74, "HSE06": 0.59, "DD-PBE0": 0.14, "HISS": 0.18, "HSE06, relaxed": 0.55}}], "level_(+1/−1)_with_H⁻_alone_at_−1,_from_the_conduction_edge_eV": {"r²SCAN": 0.83, "HSE06": 0.68, "DD-PBE0": 0.27, "HISS": 0.39, "HSE06, relaxed": 0.65}, "methods_agree_on_its_sign": true, "lowest_hydroxyls_beside_two_trapped_electrons_at_charge_−1,_from_371_starts": [{"hydrogen_is": "a hydroxyl", "hydrogen": [{"nearest_O_Å": 0.979, "next_O_Å": 1.76, "between_those_O_Å": 2.72, "nearest_O's_metals": "In at 2.10 Å (5 O), In at 2.15 Å (6 O)", "Bader_charge_e": 0.61}], "trapped_electrons": {"of_the_highest_filled_level": "In with 5 O has 30% (and gains 0.84 e), In with 5 O has 13% (and gains 0.33 e)", "closest_of_those_metals": "In–In at 3.11 Å, against 3.90 in the perfect film"}, "H's_wavenumbers_cm⁻¹": [3405, 1137, 720], "film's_change": {"furthest_move": "O by 2.44 Å", "move_over_0.5_Å": "4 O, 2 Ga and 1 In", "bonds_broken": "2 In–O and 3 Ga–O", "bonds_made": "1 In–O and 2 Ga–O"}, "atoms_within_3.5_Å_xyz": "H 0.00 0.00 0.00; O 0.04 -0.95 0.23; O -0.41 1.65 -0.43; Ga -2.05 1.00 -1.06; In 2.07 -1.38 0.57; Ga -0.27 2.27 1.36; In -1.76 -1.74 1.11; O -2.78 -0.14 0.17; O 0.26 0.89 2.64; O -0.56 -0.24 -3.17; O 2.22 -2.09 -1.70", "formation_energy_eV": {"r²SCAN": 0.1, "HSE06": -0.22, "DD-PBE0": -0.68, "HISS": -0.6, "HSE06, relaxed": -0.26}, "notes": ["It came from the search at a single site, whose runs are in that one's record.", "The film doesn't go back once this form is undone, but in r²SCAN stays 1.30 eV over where it began, which could hide a gain of its own."]}, {"hydrogen_is": "a hydroxyl", "hydrogen": [{"nearest_O_Å": 0.977, "next_O_Å": 1.96, "between_those_O_Å": 2.9, "nearest_O's_metals": "Ga at 1.97 Å (5 O), In at 2.12 Å (6 O)", "Bader_charge_e": 0.6}], "trapped_electrons": {"of_the_highest_filled_level": "In with 3 O has 21% (and gains 0.66 e), Ga with 3 O has 18% (and gains 0.54 e)", "closest_of_those_metals": "In–Ga at 2.74 Å, against 3.36 in the perfect film"}, "H's_wavenumbers_cm⁻¹": [3517, 1159, 643], "film's_change": {"furthest_move": "O by 3.73 Å", "move_over_0.5_Å": "2 O and 2 Ga", "bonds_broken": "1 In–O and 4 Ga–O", "bonds_made": "1 In–O and 2 Ga–O"}, "atoms_within_3.5_Å_xyz": "H 0.00 0.00 0.00; O 0.26 0.62 0.71; O 0.08 -1.13 -1.59; O 0.08 -1.89 1.39; Ga 1.21 -0.51 2.02; In -0.44 2.46 -0.08; O -0.38 1.78 -2.06; In 0.74 -2.85 -0.37; O -2.45 1.69 0.27; O 2.81 0.14 1.13; Ga 2.83 1.20 -0.43; Ga 1.66 -0.91 -2.53; Ga -1.63 -1.47 -2.31; O 1.68 2.75 -0.64; O 2.43 0.74 -2.18; O -2.69 0.22 -2.03; In -1.98 -2.08 1.81", "formation_energy_eV": {"r²SCAN": 0.19, "HSE06": -0.03, "DD-PBE0": -0.47, "HISS": -0.38, "HSE06, relaxed": -0.06}, "notes": ["The film doesn't go back once this form is undone, but in r²SCAN stays 1.23 eV over where it began, which could hide a gain of its own."]}, {"hydrogen_is": "a hydroxyl", "hydrogen": [{"nearest_O_Å": 1.012, "next_O_Å": 1.56, "between_those_O_Å": 2.57, "nearest_O's_metals": "Ga at 1.87 Å (4 O), In at 2.23 Å (6 O)", "Bader_charge_e": 0.63}], "trapped_electrons": {"of_the_highest_filled_level": "In with 3 O has 28% (and gains 0.82 e), In with 5 O has 9% (and gains 0.29 e)", "closest_of_those_metals": "In–In at 2.95 Å, against 3.50 in the perfect film"}, "H's_wavenumbers_cm⁻¹": [2769, 1305, 964], "film's_change": {"furthest_move": "O by 2.13 Å", "move_over_0.5_Å": "1 O and 1 In", "bonds_broken": "2 In–O", "bonds_made": "1 In–O"}, "atoms_within_3.5_Å_xyz": "H 0.00 0.00 0.00; O 0.13 0.59 0.81; O -0.17 -0.88 -1.28; Ga 1.40 -0.07 2.01; In -0.39 2.54 -0.13; Ga -1.99 -1.26 -1.56; In 0.68 -2.71 -0.45; O -0.37 1.93 -2.11; Ga 1.15 -0.66 -2.73; In -1.27 -2.19 1.71; O -2.73 -1.41 0.19; O 2.89 0.48 1.03; O -2.45 1.93 0.17; Ga 2.99 1.25 -0.73; O 1.73 2.81 -0.73; O 2.20 -1.92 -1.74; O 2.29 0.84 -2.40", "formation_energy_eV": {"r²SCAN": 0.26, "HSE06": 0.04, "DD-PBE0": -0.36, "HISS": -0.16, "HSE06, relaxed": 0.01}}, {"hydrogen_is": "a hydroxyl", "hydrogen": [{"nearest_O_Å": 0.975, "next_O_Å": 1.88, "between_those_O_Å": 2.71, "nearest_O's_metals": "Ga at 1.95 Å (5 O), In at 2.18 Å (4 O)", "Bader_charge_e": 0.59}], "trapped_electrons": {"of_the_highest_filled_level": "In with 4 O has 20% (and gains 0.53 e), In with 4 O has 20% (and gains 0.56 e)", "closest_of_those_metals": "In–In at 2.88 Å, against 3.84 in the perfect film"}, "H's_wavenumbers_cm⁻¹": [3535, 1102, 640], "film's_change": {"furthest_move": "O by 3.29 Å", "move_over_0.5_Å": "1 O and 1 In", "bonds_broken": "2 In–O and 1 Ga–O", "bonds_made": "1 Ga–O"}, "atoms_within_3.5_Å_xyz": "H 0.00 0.00 0.00; O 0.06 -0.74 -0.63; O -1.13 1.41 0.51; Ga 1.06 -2.16 0.27; O 0.74 -1.36 1.95; In -0.62 0.30 -2.42; Ga -2.59 0.39 0.26; Ga -0.59 1.90 2.11; O -2.58 -0.08 -1.48; O -2.48 -1.05 1.48; O 1.60 0.81 -2.52; O 1.23 1.63 2.45; O 2.65 -1.66 -0.64; In -1.09 -1.29 3.05", "formation_energy_eV": {"r²SCAN": 0.38, "HSE06": 0.15, "DD-PBE0": -0.24, "HISS": 0.02, "HSE06, relaxed": 0.12}, "notes": ["The film doesn't go back once this form is undone, but in r²SCAN stays 1.48 eV over where it began, which could hide a gain of its own."]}], "that_level_with_the_lower_of_H⁻_and_a_hydroxyl_beside_two_trapped_electrons_eV": {"r²SCAN": 0.57, "HSE06": 0.33, "DD-PBE0": -0.09, "HISS": 0.05, "HSE06, relaxed": 0.3}, "methods_agree_on_that_one's_sign": false, "notes": ["The defect was undone at 58 minima of charge +1, and gains of up to 0.28 eV were added back at 33 of all 386."], "run_times": ["rough r²SCAN relaxations of a search, in our DFT code, 48 runs (180 to 181 atoms): 9 to 67 s each on one H200.", "rough r²SCAN relaxations of a search, in our DFT code, 36 runs (181 atoms): 246 to 643 s each on 8 vCPUs (AMD EPYC, Intel Xeon).", "r²SCAN single points at the search's sites, with the search for lower states, in our DFT code, 5 runs (181 atoms): 44 to 118 s each on one H200.", "r²SCAN single points at the search's sites, with the search for lower states, in our DFT code, 2 runs (181 atoms): 13 to 28 s each on one H100.", "rough r²SCAN relaxations of a search, in our DFT code, 2 runs (181 atoms): 9 to 11 s each on one H100.", "r²SCAN relaxation and single point, in our DFT code, 10 runs (180 to 181 atoms): 12 to 19 s each on one H200.", "single points in HSE06, DD-PBE0, HISS, with the search for lower states, in our DFT code, 22 runs (180 to 181 atoms): 37 to 58 s each on one H200.", "HSE06 relaxation and single point, in our DFT code, 10 runs (180 to 181 atoms): 20 to 30 s each on one H200.", "single points in r²SCAN, HSE06, DD-PBE0, HISS, with the search for lower states, in our DFT code (180 atoms): 131 s on one H200.", "single points in HSE06, with the search for lower states, in our DFT code (180 atoms): 37 s on one H200.", "the whole cell's rough r²SCAN force constants, by finite differences, in our DFT code, 19 runs (181 atoms): 129 to 168 s each on one H200.", "r²SCAN saddle search and single point, in our DFT code, 12 runs (181 atoms): 13 to 20 s each on one H200.", "HSE06 saddle search and single point, in our DFT code, 12 runs (181 atoms): 26 to 37 s each on one H200.", "the molecule H₂ in each method, in our DFT code (2 atoms): 43 s on one H200.", "r²SCAN saddle search and single point, in our DFT code, 6 runs (181 atoms): 211 to 243 s each on 8 vCPUs (AMD EPYC).", "single points in HSE06, DD-PBE0, HISS, with the search for lower states, in our DFT code, 11 runs (180 to 181 atoms): 40 to 50 s each on one H100.", "HSE06 saddle search and single point, in our DFT code, 6 runs (181 atoms): 28 to 35 s each on one H100.", "the whole cell's rough r²SCAN force constants, by finite differences, in our DFT code, 8 runs (181 atoms): 152 to 179 s each on one H100.", "r²SCAN relaxation and single point, in our DFT code, 5 runs (180 to 181 atoms): 13 to 21 s each on one H100.", "HSE06 relaxation and single point, in our DFT code, 2 runs (181 atoms): 28 s each on one H100.", "r²SCAN force constants by finite differences, in our DFT code, 9 runs (181 atoms): 10 to 18 s each on one H200.", "r²SCAN force constants by finite differences, in our DFT code, 2 runs (181 atoms): 16 to 18 s each on one H100.", "rough r²SCAN relaxations of a search, in our DFT code, 98 runs (180 to 181 atoms): 146 to 2,820 s each on 4 vCPUs (AMD EPYC, Intel Xeon).", "r²SCAN relaxation and single point, in our DFT code, 5 runs (180 to 181 atoms): 178 to 826 s each on 8 vCPUs (AMD EPYC, Intel Xeon).", "single points in HSE06, DD-PBE0, HISS, with the search for lower states, in our DFT code, 3 runs (181 atoms): 772 to 1,231 s each on 16 vCPUs (AMD EPYC, Intel Xeon).", "HSE06 relaxation and single point, in our DFT code, 3 runs (181 atoms): 694 to 1,914 s each on 16 vCPUs (AMD EPYC, Intel Xeon).", "r²SCAN force constants by finite differences, in our DFT code, 3 runs (181 atoms): 361 to 1,647 s each on 8 vCPUs (AMD EPYC, Intel Xeon)."]}